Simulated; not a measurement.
{"formula": "Sr3Pd7Zn2", "space_group": "R-3m", "property": "optical response and colour of a metal", "method": {"name": "r²SCAN", "program": "dft", "known_error": "In our tests on 21 metals, its reflectance near 633 nm missed the measured one by 4 percentage points in the median, but by 19 to 28 in copper, TiN and AuAl₂, and in an earlier test by 38 in VN."}, "notes": ["The spectrum is that of independent particles, without local fields or spin–orbit coupling. The free electrons' damping isn't calculated, but taken as 0.1 eV. The transitions between bands are smeared by 0.1 eV, and their lifetimes, which would smooth peaks and dips, are left out.", "A reflectance is a flat surface's at normal incidence, and the colour is that of its mirror reflection in daylight. They and ε are means over polarisations. The film is free-standing and has that mean ε, and the sunlight is AM1.5G. The sphere is far smaller than the wavelength, and a value for a range is a mean over photon energy.", "The lowest plasmon is taken as the first energy at which ε₁ rises through zero with an ε₂ under 2, or under 5 if that zero is sharp. The strongest peak of energy loss can lie far higher."], "structure": {"cell": {"a": 5.612, "c": 25.447}, "sites": [["Sr", "3a", 0, 0, 0], ["Sr", "6c", 0, 0, 0.1402], ["Pd", "3b", 0, 0, 0.5], ["Pd", "18h", 0.1669, 0.8331, 0.2554], ["Zn", "6c", 0, 0, 0.3331]], "relaxed_in": "r²SCAN", "starting_structure": "a guess, made by putting other elements into another crystal's structure, and relaxing or resizing it with learned potentials"}, "values": {"unscreened_plasma_energy_of_free_electrons_eV": 3.16, "polarisation_of_plasmon_and_onset": "none, as they are those of the mean ε", "lowest_plasmon_eV": 7.52, "interband_onset_eV": null, "reflectance_percent": {"450 nm": 52, "550 nm": 56, "633 nm": 59, "650 nm": 58}, "permittivity_at_633_nm": {"ε1": -3.7, "ε2": 21}, "interband_ε2": {"0.5 eV": 55, "0.75 eV": 32, "1 eV": 25, "1.25 eV": 28, "1.5 eV": 27, "2 eV": 20, "3 eV": 10, "5 eV": 4.7}, "plasmonic_quality_−ε1/ε2_at_633_nm": 0.18, "colour_CIELAB": {"L*": 80, "a*": 0, "b*": 4, "C*": 4}, "sunlight_absorbed_by_an_opaque_piece_percent": 43, "daylight_through_a_10_nm_film_percent": 26, "width_of_hyperbolic_range_eV": 0.0, "absorption_of_a_small_sphere_in_water_um2_per_um3": {"400 to 700 nm": 19, "700 to 1350 nm": 5.2}, "mean_interband_ε2_from_800_to_2500_nm": 31}, "ground_state": {"method": "r²SCAN", "program": "dft", "energy_above_hull_meV_per_atom": 0, "magnetic_order": "none"}, "notes_on_the_results": {"notes": ["The mean ε₁ first rises through zero at 0.92 eV, but with an ε₂ of 26 that is too damped to count as a plasmon. The lowest zero that is sharp, or has little loss, is the plasmon at 7.52 eV. By axis, the lowest plasmons are: 7.41 eV (a zero at 0.84 eV is too damped) across c and 7.69 eV (a zero at 1.12 eV is too damped) along c.", "The mean ε₂ of the transitions between bands is already over 1 at 0.3 eV, the lowest energy that is looked at, so no onset is given. A clear window, in which it stays under 1 just above the plasmon, is looked for only where the plasmon lies under 5 eV.", "At 633 nm, by axis, ε is −0.06 + 22i across c and −11 + 19i along c. Depending on the polarisation, it reflects 55% across c and 66% along c, a contrast of 11 points.", "The absorption of a small sphere of it in water has no strong, clear peak between 0.5 and 5 eV, but rises to 86 μm² per μm³ by 5 eV. The sphere's plasmon needs ε₁ near −3.5 and a small ε₂.", "From 1.30 eV to 1.95 eV, ε₁ is negative for one polarisation and positive for another, and that is the widest of several such stretches. But to count as hyperbolic it has to be larger in size than ε₂ in both, and no such range is 0.05 eV wide. Within that stretch it comes nearest at 1.42 eV, where ε is 4.7 + 26i across c and −6.3 + 36i along c."]}, "run_times": {"this_property": ["r²SCAN single point with independent-particle optics (12 atoms, 256 k-points, 208 bands, k·p interpolation between the k-points): 2.6 min on 4 vCPUs (AMD EPYC)."]}}